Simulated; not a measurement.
{"material": "amorphous Ge₃₅Sb₁₆Se₄₉", "family": "selector and phase-change alloys", "design": {"base": "Se", "second": "Sb", "second_percent": 16, "third": "Ge", "third_percent": 35, "fourth": null, "fourth_percent": 0}, "nominal_atomic_percent": {"Ge": 35.0, "Sb": 16.0, "Se": 49.0}, "method": "One cell of this glass, which learned potentials quenched from the melt and DFT then relaxed. One cell's values scatter about the glass's. The melts were cooled under a load, which was chosen to bring six trial glasses near their measured densities. So fast a quench leaves more disorder than a real glass has, and the composition may really crystallise or unmix. VASP then calculated the cells in r²SCAN+rVV10 at one k-point, without spin. A cell counts as relaxed if no force is over 0.15 eV/Å. A learned potential proposes how the ions follow a strain or a field, and directions in which it slides are pinned. That can leave one cell's modulus a fifth too high. The moduli are Voigt's averages, an upper bound. Neighbours are counted within 0.4 Å of the sum of their covalent radii but not across four-membered rings, and their means are over the atoms. The mean bond length averages each kind of bond's median. The formation energy is from the elements' crystals and molecules, whose runs had their own cutoff and k-meshes, with no correction. The electrons' responses are plain r²SCAN's. The spectrum is of independent electrons on a finer mesh, with the empty bands raised by HSE06's shift. Tauc's line is fitted where α is 100,000 to 400,000 per cm. The index is at 1550 nm, from that spectrum alone. The index leaves out the defects' absorption, below the Tauc gap or under 0.25 eV in r²SCAN. A nearly gapless cell's index can be a fifth from the others'.", "check_against_measurements": {"summary": "Against measurements on chalcogenide films and glasses, this method's mean error, and its root-mean-square error in a change, were: density 3% low and 4% (32 cases, and 1 with no value); Young's modulus 14% low and 20% (32 cases); index 7% high and 11% (18 cases); dielectric constant κ 4% high and 24% (8 cases, and 2 with no value); Tauc gap 22% low and 29% (27 cases). Over amorphous materials of all sorts, they were 1% high and 2% for 50 bond lengths, and 1% high and 13% for 53 coordination numbers. Between like materials the Tauc gap did no better than predicting no change. There were too few cases to judge dielectric constant κ. No formation energy or thermal conductivity was compared.", "properties": {"density": {"bar": "met", "least_change_taken_as_resolved": "10%"}, "Young's modulus": {"bar": "missed, with an error in a change of 20%, against a bar of 13% and 44% for predicting no change", "least_change_taken_as_resolved": "22%"}, "refractive index": {"bar": "missed, with an error in a change of 11%, against a bar of 3.5% and 22% for predicting no change", "least_change_taken_as_resolved": "13%"}, "mean bond length": {"bar": "missed, with an error in a change of 2.7% among films, against a bar of 2% and 22% for predicting no change", "least_change_taken_as_resolved": "4%"}, "mean coordination number": {"bar": "missed, with an error in a change of 13% (15% among films), against a bar of 10% and 69% for predicting no change", "least_change_taken_as_resolved": "17%"}}, "failed": {"Tauc gap, between like materials": "an error in a change of 29%, against a bar of 9% and 24% for predicting no change"}}, "atoms_in_the_cell": {"Ge": 35, "Sb": 16, "Se": 49}, "density_g_per_cm3": 4.962, "youngs_modulus_gpa": 25.988, "mean_coordination": 2.88, "mean_bond_length_angstrom": 2.515, "formation_energy_ev_per_atom": -0.124, "bulk_modulus_gpa": 20.24, "shear_modulus_gpa": 10.104, "failures": [], "structure_from_the_learned_potential": {"cubic_cell_side_angstrom": 13.989, "positions_angstrom": {"Ge": [[2.391, 12.869, 8.808], [0.179, 1.143, 13.945], [7.875, 12.535, 4.534], [2.517, 0.841, 7.228], [8.227, 12.833, 2.131], [1.558, 13.117, 11.152], [11.437, 4.482, 6.763], [6.361, 10.431, 13.495], [11.228, 2.505, 8.274], [0.343, 9.708, 9.758], [3.203, 3.593, 13.916], [3.454, 8.102, 7.001], [9.969, 4.487, 10.864], [8.747, 2.055, 8.275], [3.278, 6.909, 1.613], [10.379, 9.418, 4.788], [2.531, 11.821, 4.171], [5.748, 13.867, 7.791], [7.626, 6.772, 3.494], [9.946, 6.658, 9.704], [5.231, 6.067, 12.387], [4.105, 5.776, 4.689], [6.351, 9.095, 9.778], [6.453, 5.693, 8.568], [3.155, 0.499, 12.383], [9.278, 6.237, 0.216], [5.67, 13.109, 5.424], [0.014, 5.243, 6.326], [8.367, 8.39, 13.086], [5.108, 2.936, 10.871], [9.593, 11.018, 10.666], [10.015, 11.296, 1.548], [0.276, 5.942, 2.803], [11.868, 8.272, 10.185], [0.545, 10.384, 2.148]], "Sb": [[11.505, 6.535, 1.693], [2.658, 9.234, 12.682], [11.759, 3.592, 1.621], [5.828, 0.9, 0.608], [11.503, 1.17, 4.01], [13.145, 0.681, 8.293], [6.186, 9.073, 3.097], [10.887, 11.85, 7.213], [8.676, 1.256, 1.155], [10.239, 6.761, 4.293], [2.15, 0.489, 4.541], [11.77, 12.235, 13.73], [13.074, 13.391, 5.766], [0.872, 6.033, 10.366], [9.989, 0.308, 12.721], [7.819, 2.39, 5.726]], "Se": [[13.644, 0.463, 11.681], [2.458, 8.27, 10.14], [2.397, 0.556, 0.646], [5.371, 8.426, 0.669], [8.177, 10.325, 5.404], [4.323, 11.067, 12.215], [8.913, 9.191, 1.487], [7.989, 3.296, 10.157], [13.656, 6.89, 8.246], [2.605, 2.674, 11.532], [5.938, 8.051, 7.533], [11.72, 9.462, 6.761], [3.16, 5.575, 6.824], [6.023, 12.214, 1.417], [3.882, 8.115, 4.274], [0.724, 11.018, 12.003], [5.728, 3.692, 13.271], [7.811, 13.936, 8.946], [4.671, 12.26, 9.178], [2.783, 4.683, 3.032], [0.98, 2.491, 7.909], [4.751, 0.825, 4.082], [1.112, 11.143, 7.889], [6.428, 5.31, 5.028], [10.075, 3.475, 4.896], [5.495, 0.178, 12.136], [9.542, 5.877, 7.49], [13.75, 3.486, 13.9], [12.98, 13.779, 1.534], [9.678, 4.101, 13.174], [4.567, 1.948, 7.837], [0.744, 10.39, 4.622], [11.417, 11.127, 3.476], [7.657, 6.965, 10.488], [11.559, 12.067, 9.78], [2.828, 5.984, 13.213], [11.907, 3.229, 10.435], [13.774, 7.137, 4.823], [13.347, 3.053, 3.668], [8.302, 12.397, 12.134], [4.444, 5.335, 10.104], [10.548, 9.39, 12.172], [13.062, 7.0, 11.933], [7.559, 5.336, 1.613], [9.251, 0.119, 5.654], [4.378, 11.161, 5.555], [8.386, 10.213, 8.848], [2.891, 11.227, 1.929], [1.024, 7.931, 1.453]]}}, "structure_relaxed_by_dft": {"cubic_cell_side_angstrom": 14.09, "positions_angstrom": {"Ge": [[2.466, 12.953, 8.902], [0.111, 1.165, 13.999], [7.948, 12.655, 4.601], [2.578, 0.827, 7.338], [8.282, 13.032, 2.201], [1.593, 13.195, 11.237], [11.382, 4.551, 6.814], [6.38, 10.461, 13.547], [11.299, 2.571, 8.336], [0.343, 9.742, 9.689], [3.423, 3.602, 13.978], [3.558, 8.176, 7.01], [10.057, 4.584, 10.924], [8.814, 2.1, 8.425], [3.443, 6.865, 1.64], [10.521, 9.547, 4.772], [2.583, 11.882, 4.277], [5.85, 13.922, 7.946], [7.777, 6.923, 3.47], [10.025, 6.713, 9.683], [5.298, 6.137, 12.391], [4.318, 5.779, 4.734], [6.464, 9.098, 9.937], [5.909, 5.544, 8.129], [3.153, 0.464, 12.54], [9.32, 6.43, 0.155], [5.749, 13.157, 5.568], [13.924, 5.181, 6.416], [8.293, 8.314, 12.813], [5.198, 2.934, 10.921], [9.649, 11.104, 10.741], [10.026, 11.445, 1.61], [0.55, 5.726, 2.898], [11.899, 8.432, 10.127], [0.665, 10.339, 2.193]], "Sb": [[11.588, 6.78, 1.577], [2.397, 9.307, 12.708], [11.852, 3.76, 1.622], [5.818, 0.856, 0.73], [11.477, 1.179, 4.052], [13.246, 0.748, 8.337], [6.361, 9.246, 3.071], [10.939, 11.922, 7.288], [8.664, 1.344, 1.151], [10.408, 6.904, 4.2], [2.282, 0.45, 4.647], [11.698, 12.429, 13.819], [13.08, 13.51, 5.839], [0.773, 6.084, 10.414], [9.95, 0.372, 12.794], [7.877, 2.413, 5.879]], "Se": [[13.76, 0.501, 11.711], [2.451, 8.261, 10.223], [2.268, 0.438, 0.667], [5.378, 8.533, 0.741], [8.3, 10.407, 5.405], [4.187, 11.048, 12.357], [8.789, 9.442, 1.434], [8.082, 3.307, 10.316], [13.677, 6.928, 8.278], [2.689, 2.653, 11.641], [6.025, 8.079, 7.649], [11.881, 9.557, 6.74], [3.488, 5.523, 6.965], [6.077, 12.369, 1.534], [3.999, 8.106, 4.392], [0.545, 11.12, 11.913], [5.904, 3.794, 13.258], [7.903, 14.061, 9.114], [4.74, 12.324, 9.336], [2.95, 4.54, 3.253], [1.011, 2.531, 7.87], [4.83, 0.829, 4.231], [1.159, 11.262, 7.929], [6.671, 5.378, 5.023], [10.095, 3.495, 4.923], [5.506, 0.138, 12.346], [9.411, 5.847, 7.514], [13.809, 3.53, 13.968], [12.948, 13.955, 1.501], [9.787, 4.27, 13.252], [4.646, 1.922, 7.955], [0.777, 10.458, 4.685], [11.548, 11.261, 3.458], [7.794, 7.015, 10.65], [11.604, 12.207, 9.853], [2.887, 5.999, 13.355], [11.983, 3.271, 10.521], [14.015, 7.035, 4.852], [13.362, 3.078, 3.68], [8.385, 12.391, 12.336], [4.4, 5.3, 10.192], [10.544, 9.375, 12.183], [13.139, 7.218, 11.947], [7.614, 5.509, 1.582], [9.305, 0.146, 5.803], [4.431, 11.212, 5.687], [8.452, 10.276, 8.917], [2.971, 11.313, 2.036], [1.135, 7.826, 1.563]]}}, "run_times": ["melt and quench on a learned NEP in LAMMPS, and an anneal on PET-MAD-S 1.6, 6 runs (100 atoms): 1,960 to 2,029 s each on 4 vCPUs (AMD EPYC).", "r²SCAN+rVV10 relaxation in VASP, 6 runs (100 atoms): 425 to 1,549 s each on 16 vCPUs (AMD EPYC, Intel Xeon).", "r²SCAN response to a field in VASP, 4 runs (100 atoms): 2,397 to 3,799 s each on 16 vCPUs (AMD EPYC).", "r²SCAN+rVV10 force constants in VASP, 4 runs (100 atoms): 530 to 875 s each on 16 vCPUs (AMD EPYC).", "r²SCAN+rVV10 elastic constants in VASP, 6 runs (100 atoms): 882 to 1,385 s each on 16 vCPUs (AMD EPYC, Intel Xeon).", "HSE06 levels in VASP, 4 runs (100 atoms): 187 to 268 s each on 16 vCPUs (AMD EPYC).", "r²SCAN optical spectrum in VASP, 4 runs (100 atoms): 380 to 722 s each on 16 vCPUs (AMD EPYC)."]}